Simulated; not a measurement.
{"formula": "La2InSi2", "space_group": "P4/mbm", "property": "orbital make-up of the electronic states", "method": {"name": "r²SCAN, with Löwdin's projections of the states", "program": "our DFT code", "known_error": "In our tests on 61 crystals, our DFT code and VASP agreed within 0.05 eV on a centre and 1 point on a share nine times in ten, but another choice of orbitals often changes a share by 10 to 60% of itself, and typically moves a centre by 0.1 eV, or by 0.3 for an early metal's d and 0.7 for a metal's p."}, "notes": ["Our DFT code projects the states on free atoms' orbitals, made orthogonal by Löwdin's method, and our own script averages over energy, so counts and shares are approximate.", "A shell's centre is the mean energy of the middle 80% of its filled states, over all its element's atoms, and its marks are the means around their 10% and 90% points. Its count includes its share of the bonds, so a formally empty shell has one too.", "Energies are from the Fermi level, and states are counted down to −12 eV, or −17 for La 5d, In 5s, In 5p and Si 3p. A shell may have gaps between its marks, so its centre is a mean and needn't be a level. Weight in a distant band can pull a mark far out, and the centre too.", "Densities of states are of both spins, and are converged to about 5%, except beside narrow peaks and in dips. Those at the Fermi level are averaged over about 0.1 eV, so beside a steep edge they take in its tail.", "The rest of the states lies in shells that aren't named, such as most elements' outer s, or in no orbital, as between the atoms. Most metals' empty p shells aren't projected on, so their neighbours' counts and shares take in part of that weight.", "The d shell of La is wide enough to take in part of the neighbours' states, so its weight in the filled states and at the Fermi level can be too high.", "The f shell of La is empty in the free atom, so its count is mixed in from other states, and its weight in the filled states and at the Fermi level depends much on the projection.", "These states are calculated without spin–orbit coupling, which would split In 5p."], "caution": "The crystal's structure or ground state is in some doubt; see the notes after the results.", "structure": {"cell": {"a": 7.572, "c": 4.466}, "sites": [["La", "4g", 0.1814, 0.6814, 0], ["In", "2b", 0, 0, 0.5], ["Si", "4h", 0.3899, 0.8899, 0.5]], "relaxed_in": "r²SCAN", "starting_structure": "a calculated one from the Alexandria database"}, "values": {"filled_shells": {"La 5d": {"electrons_per_atom": 2.2, "centre_eV": -2.24, "lower_mark_eV": -6.9, "upper_mark_eV": -0.4}, "La 4f": {"electrons_per_atom": 0.2, "centre_eV": -1.59, "lower_mark_eV": -4.7, "upper_mark_eV": -0.2}, "In 5s": {"electrons_per_atom": 1.2, "centre_eV": -5.44, "lower_mark_eV": -7.3, "upper_mark_eV": -1.5}, "In 5p": {"electrons_per_atom": 1.8, "centre_eV": -2.42, "lower_mark_eV": -6.6, "upper_mark_eV": -0.8}, "Si 3p": {"electrons_per_atom": 2.8, "centre_eV": -2.47, "lower_mark_eV": -6.0, "upper_mark_eV": -0.9}}, "states_at_the_fermi_level_per_eV_per_atom": 0.45, "mean_states_per_eV_per_atom_in_ranges_from_the_fermi_level": {"−1.5 to 0 eV": 0.63, "−0.3 to 0 eV": 0.5, "0 to 0.3 eV": 0.41, "0 to 1.5 eV": 0.65}, "shares_at_the_fermi_level_percent": {"La 5d": 45, "Si 3p": 19, "In 5s": 10, "In 5p": 9, "La 4f": 7, "the rest": 9}, "states_at_the_fermi_level_per_eV_per_atom_of_its_element": {"La 5d": 0.51, "La 4f": 0.084, "In 5s": 0.22, "In 5p": 0.2, "Si 3p": 0.22}}, "ground_state": {"method": "r²SCAN", "program": "our DFT code", "energy_above_hull_meV_per_atom": 16, "magnetic_order": "none"}, "notes_on_the_results": {"notes": ["Within 1.5 eV of the Fermi level the density of states, per eV and atom and averaged over about 0.1 eV, is highest (1.23) at +1.35 eV. Within 1.5 eV of the Fermi level it is lowest (0.22) at −0.55 eV.", "The remaining notes are on the crystal's structure and ground state.", "The crystal lies 16 meV per atom above another structure of this formula, one from the Materials Project in space group Pbam."]}, "run_times": {"this_property": ["Our DFT code, r²SCAN single point with density of states (10 atoms, 200 k-points, 1,215-point k-mesh for the density of states): 14 s on 16 vCPUs (AMD EPYC)."]}}